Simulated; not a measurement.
{"formula": "Sr2CoCuN", "space_group": "P4/mmm", "property": "relaxed structure and formation energy", "method": {"name": "r²SCAN", "program": "dft", "known_error": "On magnetic metals in our tests, it missed measured formation enthalpies by 0.08 eV per atom and volumes by 2% on average. Its competing phases and elements may have used any of our builds. Put on one zero, their energies agreed within 0.13 meV per atom in nine of ten, but about one magnetic run in fifty ended in another state."}, "notes": ["A learned potential took the relaxation's first steps, and DFT finished it. No distortion of lower symmetry was looked for, except any that an order of spins or orbitals brings, so the crystal may be unstable against one.", "The hull is built from a list of measured and predicted phases of these elements, in the same method. Most of those were relaxed by a learned potential and then loosely by DFT, which in a few left the potential's cell as it was.", "In our tests the cohesive energies of 22 transition metals missed by 0.4 eV per atom on average, and a compound carries its elements' errors in proportion.", "The states at the Fermi level are averaged over about 0.1 eV.", "Our list of phases has no other structure of this formula, so none was compared.", "r²SCAN can give a metal moments that are too large, or that the real one lacks, and can choose the wrong order.", "r²SCAN puts the magnetic metals Cr, Fe and Co too low in energy beside many of their compounds, so this crystal's energy above the hull may be too high."], "values": {"formation_energy_eV_per_atom": -0.308, "energy_above_hull_meV_per_atom": 105, "cohesive_energy_eV_per_atom": 3.71, "band_gap_eV": 0.0, "states_at_fermi_level_per_eV_per_atom": 0.45, "unenhanced_sommerfeld_coefficient_mJ_per_K2_per_mol_of_atoms": 1.06, "density_g_per_cm3": 5.07, "volume_Å3_per_atom": 20.4, "magnetic_order": "antiferromagnetic", "kind_of_order_is_decided_in_this_method": true, "net_moment_μB_per_formula_unit": 0.0, "dimensions_of_bonding": 3, "is_polar": false, "nearest_neighbours_Å": {"Co–N": 1.78, "Sr–N": 2.68, "Sr–Cu": 3.21}, "neighbours": {"Sr": "2 N at 2.68 Å (180° apart), 4 Co at 3.21 Å and 4 Cu at 3.21 Å", "Co": "2 N at 1.78 Å (180° apart) and 8 Sr at 3.21 Å", "Cu": "8 Sr at 3.21 Å", "N": "2 Co at 1.78 Å (180° apart) and 4 Sr at 2.68 Å [NCo₂Sr₄ octahedron]"}, "shortest_distances_of_other_pairs_Å": {"Sr–Sr": 3.55, "Co–Co": 3.55, "Cu–Cu": 3.55, "Co–Cu": 3.79}, "lowest_mixture_of_other_formulas": [{"formula": "Sr2N", "space_group": "R-3m", "share_of_atoms": 0.538, "formation_energy_eV_per_atom": -0.683, "structure_is_from": "the Materials Project"}, {"formula": "SrCu13", "space_group": "Fm-3c", "share_of_atoms": 0.215, "formation_energy_eV_per_atom": -0.031, "structure_is_by_analogy": true}, {"formula": "Co", "share_of_atoms": 0.19}, {"formula": "Sr5Co2N4", "space_group": "P4/ncc", "share_of_atoms": 0.056, "formation_energy_eV_per_atom": -0.678, "structure_is_from": "the Materials Project"}], "energy_above_that_mixture_meV_per_atom": 105}, "structure": {"cell": {"a": 5.358, "c": 3.553}, "sites": [["Sr", "2e", 0, 0.5, 0.5], ["Co", "1a", 0, 0, 0], ["Cu", "1c", 0.5, 0.5, 0], ["N", "1b", 0, 0, 0.5]], "relaxed_in": "r²SCAN", "before_relaxation": {"source": "a calculated one from the Alexandria database", "space_group": "P4/mmm", "cell": {"a": 5.376, "c": 3.548}, "sites": [["Sr", "2e", 0, 0.5, 0.5], ["Co", "1a", 0, 0, 0], ["Cu", "1c", 0.5, 0.5, 0], ["N", "1b", 0, 0, 0.5]]}}, "notes_on_the_results": {"notes": ["The formation energy is relative to fcc Sr (ferromagnetic in r²SCAN, unlike the real metal; the moments lower that metal by about 8 meV per Sr atom), ferromagnetic fcc Co (lower in r²SCAN than its usual form), fcc Cu and N₂ molecules."]}, "run_times": {"relaxation_and_ground_state": ["The learned potential PET-OMat, first guess at the structure, which DFT may not use (5 atoms): 13 s on 4 vCPUs (AMD EPYC).", "r²SCAN single point, 12 runs: from 7 s (5 atoms, 512 k-points, light settings) to 32 s (10 atoms, 216 k-points, spin-polarised, light settings) on 4 vCPUs (AMD EPYC), summing to 3.1 min.", "r²SCAN single point, 4 runs (spin-polarised): from 12 s (10 atoms, 512 k-points) to 46 s (20 atoms, 256 k-points) on 16 vCPUs (AMD EPYC), summing to 1.8 min.", "r²SCAN relaxation, 3 runs (5 atoms, 350 k-points, 5 steps): from 14 s to 22 s (spin-polarised) on 4 vCPUs (AMD EPYC), summing to 56 s.", "r²SCAN relaxation, 3 runs (spin-polarised): from 11 s (10 atoms, 192 k-points, 5 steps) to 36 s (20 atoms, 96 k-points, 6 steps) on 16 vCPUs (AMD EPYC), summing to 77 s.", "r²SCAN single point with band energies (10 atoms, 512 k-points, bands at 123 k-points, spin-polarised): 21 s on 16 vCPUs (AMD EPYC).", "Together these used 71 vCPU-minutes."]}}